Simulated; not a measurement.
{"formula": "Rh8Ir2Pt", "space_group": "C2/m", "property": "orbital make-up of the electronic states", "method": {"name": "r²SCAN, with Löwdin's projections of the states", "program": "our DFT code", "known_error": "In our tests on 61 crystals, our DFT code and VASP agreed within 0.05 eV on a centre and 1 point on a share nine times in ten, but another choice of orbitals often changes a share by 10 to 60% of itself, and typically moves a centre by 0.1 eV, or by 0.3 for an early metal's d and 0.7 for a metal's p."}, "notes": ["Our DFT code projects the states on free atoms' orbitals, made orthogonal by Löwdin's method, and our own script averages over energy, so counts and shares are approximate.", "A shell's centre is the mean energy of the middle 80% of its filled states, over all its element's atoms, and its marks are the means around their 10% and 90% points. Its count includes its share of the bonds, so a formally empty shell has one too.", "Energies are from the Fermi level, and states are counted down to −12 eV. A shell may have gaps between its marks, so its centre is a mean and needn't be a level. Weight in a distant band can pull a mark far out, and the centre too.", "Densities of states are of both spins, and are converged to about 5%, except beside narrow peaks and in dips. Those at the Fermi level are averaged over about 0.1 eV, so beside a steep edge they take in its tail.", "The rest of the states lies in shells that aren't named, such as most elements' outer s, or in no orbital, as between the atoms. Most metals' empty p shells aren't projected on, so their neighbours' counts and shares take in part of that weight.", "These states are calculated without spin–orbit coupling, which would split Ir 5d and Pt 5d."], "values": {"filled_shells": {"Rh 4d": {"electrons_per_atom": 8.1, "centre_eV": -3.16, "lower_mark_eV": -5.8, "upper_mark_eV": -0.7}, "Ir 5d": {"electrons_per_atom": 7.8, "centre_eV": -3.83, "lower_mark_eV": -6.2, "upper_mark_eV": -0.9}, "Pt 5d": {"electrons_per_atom": 8.8, "centre_eV": -3.93, "lower_mark_eV": -6.0, "upper_mark_eV": -1.1}}, "states_at_the_fermi_level_per_eV_per_atom": 1.16, "mean_states_per_eV_per_atom_in_ranges_from_the_fermi_level": {"−1.5 to 0 eV": 1.17, "−0.3 to 0 eV": 1.09, "0 to 0.3 eV": 1.32, "0 to 1.5 eV": 1.03}, "shares_at_the_fermi_level_percent": {"Rh 4d": 74, "Ir 5d": 15, "Pt 5d": 6, "the rest": 5}, "states_at_the_fermi_level_per_eV_per_atom_of_its_element": {"Rh 4d": 1.18, "Ir 5d": 0.93, "Pt 5d": 0.8}}, "structure": {"cell": {"a": 13.781, "b": 3.816, "c": 6.041, "beta": 105.16}, "sites": [["Rh", "4i", 0.0921, 0, 0.4591], ["Rh", "4i", 0.1832, 0, 0.9096], ["Rh", "4i", 0.362, 0, 0.8126], ["Rh", "4i", 0.4527, 0, 0.2745], ["Ir", "4i", 0.2719, 0, 0.3637], ["Pt", "2a", 0, 0, 0]], "relaxed_in": "r²SCAN", "starting_structure": "a calculated one from the Alexandria database"}, "ground_state": {"method": "r²SCAN", "program": "our DFT code", "energy_above_hull_meV_per_atom": 1, "magnetic_order": "none"}, "notes_on_the_results": {"notes": ["Within 1.5 eV of the Fermi level the density of states, per eV and atom and averaged over about 0.1 eV, is highest (1.75) at +0.50 eV. Within 1.5 eV of the Fermi level it is lowest (0.22) at +1.35 eV."]}, "run_times": {"this_property": ["Our DFT code, r²SCAN single point with density of states (11 atoms, 600 k-points, 3,564-point k-mesh for the density of states): 74 s on 16 vCPUs (AMD EPYC)."]}}